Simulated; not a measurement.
{"formula": "Li3FeN2", "space_group": "Ibam", "property": "phonon spectrum", "method": {"name": "harmonic phonons by finite displacements in r²SCAN", "program": "The DFT code for the forces and phonopy 4.13 for the interpolation, with our own scripts for the force constants and sums", "known_error": "In our tests of r²SCAN on magnetic insulators, mostly with a U, the highest optical frequency at Γ, without any longitudinal shift, was typically 1% from the measured one and at worst 35% (17 crystals), and the entropy, which lacks the spins' part, up to 22% too low (4)."}, "notes": ["The force constants are from frozen waves at 6 distinct wavevectors, on a superlattice that is at least 9 Å across.", "Its magnetic state has less symmetry than its space group, as has any distortion that comes with it, which can split modes, and where it makes two kinds of one named point, the softer is listed.", "The LO–TO splitting is from Born charges and ε∞ found by perturbation theory with PBEsol+U, on the crystal as relaxed in PBEsol+U, with a U of 3.5 eV on Fe, so the longitudinal modes and the highest frequency are less sure than the rest.", "The optical frequencies at Γ are without the shift of the longitudinal modes.", "On a superlattice under 10 Å across the displacements may be off by 5% or more, since it has few of the long waves on which they rest.", "The sums over the modes are given whether or not the crystal survives to each temperature, and leave out anharmonicity, thermal expansion and the spins' part.", "An instability between the calculated wavevectors could be missed, as could a weak one to a uniform strain.", "The Debye temperature is that of a Debye spectrum with the same mean frequency, and can lie far from the usual one, which rests on the sound waves.", "The dispersion's lines are in the reciprocal axes of the conventional cell, and run from Γ up to the wave that doubles the primitive cell. A point with * is interpolated, which is least sure for the lowest branches, and can make a real mode imaginary. At ζ = 0 the longitudinal modes have their shift for that direction. On a superlattice under 10 Å across, a low mode with * can be off by half or more, as one was in our test of HfVGe. The moments make some equivalent directions unlike. Each line is only one of those, and its indices don't say which.", "Wavevectors q are in the reciprocal axes of the conventional cell. After ≡ comes the shortest equivalent one.", "The remaining notes are on the crystal's structure and ground state.", "r²SCAN can choose the wrong magnetic order, or give one to a crystal that really has none."], "caution": "The crystal's structure or ground state is in some doubt; see the notes after the results.", "values": {"has_imaginary_modes": false, "highest_frequency_cm-1": 714, "optical_frequencies_at_gamma_cm-1": [165, 170, 174, 196, 214, 219, 223, 341, 359, 364, 387, 400, 443, 449, 451, 452, 461, 470, 478, 484, 489, 490, 496, 499, 504, 523, 557, 559, 586, 598, 603, 635, 661], "highest_longitudinal_frequency_at_gamma_cm-1": 686, "frequencies_at_zone_boundary_cm-1": {"q = (0, 0, 1) ≡ (0, 1, 0)": [102, 105, 144, 168, 177, 185, 185, 193, 212, 233, 315, 329, 377, 391, 394, 408, 415, 424, 453, 454, 456, 473, 483, 497, 514, 521, 526, 546, 549, 553, 557, 580, 627, 634, 664, 708], "q = (1/2, 1/2, 0)": [116, 152, 179, 191, 201, 216, 226, 238, 259, 308, 364, 364, 375, 379, 388, 404, 414, 429, 431, 450, 454, 467, 479, 479, 494, 512, 527, 528, 531, 533, 562, 565, 589, 626, 644, 714], "q = (0, 1/2, 1/2)": [144, 144, 169, 169, 192, 193, 284, 284, 305, 305, 367, 367, 391, 391, 399, 400, 413, 413, 422, 422, 466, 466, 473, 473, 492, 493, 521, 521, 550, 551, 574, 574, 588, 588, 628, 628], "q = (1/2, 0, 1/2)": [159, 159, 216, 216, 280, 280, 303, 303, 360, 361, 369, 370, 381, 382, 395, 395, 405, 405, 411, 411, 442, 442, 464, 464, 488, 488, 492, 493, 548, 548, 559, 559, 593, 593, 610, 610]}, "dispersion_cm-1": {"(ζ, 0, 0)": {"ζ = 0": [0, 0, 0, 165, 170, 174, 196, 214, 223, 233, 341, 359, 364, 387, 401, 443, 449, 451, 452, 461, 470, 478, 484, 490, 496, 499, 504, 523, 556, 557, 559, 598, 602, 635, 661, 686], "ζ = 1/2*": [115, 127, 167, 193, 197, 216, 223, 237, 277, 330, 363, 365, 366, 383, 399, 409, 411, 426, 427, 437, 450, 471, 472, 493, 496, 500, 513, 529, 530, 537, 562, 574, 592, 630, 640, 712], "ζ = 1": [102, 105, 144, 168, 177, 185, 185, 193, 212, 233, 315, 329, 377, 391, 394, 408, 415, 424, 453, 454, 456, 473, 483, 497, 514, 521, 526, 546, 549, 553, 557, 580, 627, 634, 664, 708]}, "(0, ζ, 0)": {"ζ = 0": [0, 0, 0, 165, 170, 174, 196, 214, 219, 223, 341, 361, 364, 387, 400, 446, 449, 451, 452, 461, 470, 478, 484, 489, 490, 499, 504, 523, 557, 559, 586, 598, 603, 635, 661, 670], "ζ = 1/2*": [66, 72, 139, 157, 175, 190, 191, 201, 218, 225, 311, 317, 371, 389, 397, 421, 442, 451, 453, 458, 466, 481, 483, 495, 504, 514, 516, 533, 544, 555, 565, 604, 616, 622, 659, 697], "ζ = 1": [102, 105, 144, 168, 177, 185, 185, 193, 212, 233, 315, 329, 377, 391, 394, 408, 415, 424, 453, 454, 456, 473, 483, 497, 514, 521, 526, 546, 549, 553, 557, 580, 627, 634, 664, 708]}, "(0, 0, ζ)": {"ζ = 0": [0, 0, 0, 165, 172, 174, 196, 214, 219, 226, 341, 359, 364, 387, 400, 443, 449, 451, 452, 470, 478, 484, 489, 490, 496, 499, 504, 523, 550, 557, 559, 586, 598, 603, 635, 661], "ζ = 1/2*": [125, 125, 161, 169, 188, 198, 283, 287, 312, 338, 358, 379, 385, 395, 396, 401, 409, 418, 423, 423, 447, 456, 472, 474, 480, 516, 525, 533, 538, 541, 571, 582, 583, 600, 619, 632], "ζ = 1": [102, 105, 144, 168, 177, 185, 185, 193, 212, 233, 315, 329, 377, 391, 394, 408, 415, 424, 453, 454, 456, 473, 483, 497, 514, 521, 526, 546, 549, 553, 557, 580, 627, 634, 664, 708]}}, "density_of_states": {"bin_width_cm-1": 40, "percent_of_modes": [0, 0, 1, 3, 8, 6, 4, 6, 5, 7, 11, 15, 10, 10, 6, 6, 2, 1]}, "mean_frequency_cm-1": 410, "mean_frequency_by_element_cm-1": {"Li": 425, "Fe": 265, "N": 460}, "debye_temperature_of_the_mean_frequency_K": 786, "widest_gap_cm-1": 0, "zero_point_energy_meV_per_atom": 76.2, "vibrational_free_energy_meV_per_atom": {"50 K": 76, "100 K": 76, "200 K": 71, "298 K": 60, "600 K": -9, "1000 K": -154}, "vibrational_entropy_J_per_K_mol_atoms": {"50 K": 0.3, "100 K": 1.9, "200 K": 7.8, "298 K": 14.0, "600 K": 28.5, "1000 K": 40.6}, "isochoric_heat_capacity_J_per_K_mol_atoms": {"50 K": 0.9, "100 K": 4.5, "200 K": 13.0, "298 K": 17.9, "600 K": 22.8, "1000 K": 24.2}, "isochoric_specific_heat_at_298_K_J_per_g_K": 1.03, "mean_on_site_force_constant_N_per_m": {"Li": 81, "Fe": 293, "N": 187}, "rms_displacement_along_one_axis_at_298_K_Å": {"Li": 0.105, "Fe": 0.064, "N": 0.072}, "rms_displacement_along_one_axis_at_0_K_Å": {"Li": 0.081, "Fe": 0.038, "N": 0.055}, "rms_displacement_by_axis_at_298_K_Å": {"Li": {"a": 0.106, "b": 0.099, "c": 0.11}, "Fe": {"a": 0.065, "b": 0.069, "c": 0.057}, "N": {"a": 0.072, "b": 0.073, "c": 0.072}}}, "measured": ["Measured: heat capacity 124.1 J/(mol K) (powder, 300 K, measured heat capacity).", "Measured: heat capacity 124.1 J/(mol K), or 20.68 J/(K·mol of atoms) (powder, 300 K, measured heat capacity)."], "structure": {"cell": {"a": 4.828, "b": 9.579, "c": 4.758}, "sites": [["Li", "4a", 0, 0, 0.25], ["Li", "8g", 0, 0.2409, 0.25], ["Fe", "4b", 0.5, 0, 0.25], ["N", "8j", 0.2253, 0.3851, 0]], "relaxed_in": "r²SCAN", "starting_structure": "a calculated one from the Materials Project"}, "ground_state": {"method": "r²SCAN", "program": "dft", "energy_above_hull_meV_per_atom": 0, "magnetic_order": "antiferromagnetic"}, "notes_on_the_results": {"notes": ["The zone's boundary is listed only where a wave doubles the cell. The softest mode there has 69% of its kinetic energy on Fe, 20% on N and 11% on Li, and moves the atoms mostly along c.", "The spectrum has no gap wider than 6 cm⁻¹.", "The forces are those of its calculated antiferromagnetic order at 0 K.", "The remaining notes are on the crystal's structure and ground state.", "The crystal's relaxation began in space group C2/m with 12 atoms in the primitive cell, and ended within 0.03 Å of the higher symmetry of space group Ibam.", "Without a U, the gap in r²SCAN of a compound with moments on an open d shell can be several times too narrow."]}, "run_times": {"this_property": ["r²SCAN single point, 90 runs (spin-polarised): from 12 s (24 atoms, 128 k-points) to 39 s (48 atoms, 64 k-points) on 16 vCPUs (AMD EPYC), summing to 37 min.", "PBEsol+U single point (24 atoms, 48 k-points, spin-polarised): 10 s on 4 vCPUs (AMD EPYC).", "PBEsol+U single point (24 atoms, 192 k-points, spin-polarised): 9 s on 16 vCPUs (AMD EPYC).", "PBEsol+U relaxation (24 atoms, 48 k-points, spin-polarised, 6 steps): 10 s on 16 vCPUs (AMD EPYC).", "PBEsol+U single point with band energies, 3 runs (24 atoms, 192 k-points, spin-polarised): from 11 s (bands at 15 k-points) to 16 s (bands at 45 k-points) on 16 vCPUs (AMD EPYC), summing to 43 s.", "PBEsol+U DFPT permittivity and Born charges with their ground state (24 atoms, 81 k-points, further k-points of its own for the field's response, spin-polarised): 31 s on 16 vCPUs (AMD EPYC).", "phonopy, phonon spectrum and thermal properties from given force constants (12 atoms): 9 s on 4 vCPUs (AMD EPYC).", "phonopy, phonon density of states from given force constants (12 atoms): 4 s on 4 vCPUs (AMD EPYC).", "phonopy, phonon dispersion from given force constants (12 atoms): 2 s on 4 vCPUs (AMD EPYC).", "Together these used 10 vCPU-hours."]}}